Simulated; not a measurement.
{"formula": "La2Zr2O7", "space_group": "Fd-3m", "property": "elastic stiffness", "method": {"name": "r²SCAN, from the stresses under strains of about 1% with the atoms relaxed, at 0 K", "program": "dft", "known_error": "In our tests of r²SCAN on semiconductors and insulators without moments, the bulk modulus was typically 6% from the measured one (167 crystals), and the shear modulus 4%, mostly too high (57)."}, "notes": ["The constants are the independent ones, in Voigt's notation.", "The first three moduli are a polycrystal's, as Hill's means of Reuss's and Voigt's bounds, and they give the sound speeds and the Debye temperature. The hydrostatic bulk modulus is a single crystal's, in the limit of zero pressure. The minimum conductivity is Cahill's estimate of what vibrations alone would carry in the same solid fully disordered, at high temperature, and isn't the crystal's.", "An elastically stable crystal can still have unstable vibrations.", "The remaining notes are on the crystal's structure and ground state.", "The gap in r²SCAN is typically 20 to 30% too narrow, by our tests."], "caution": "The crystal's structure or ground state is in some doubt; see the notes after the results.", "values": {"bulk_modulus_GPa": 170, "shear_modulus_GPa": 89.3, "young_modulus_GPa": 228, "poisson_ratio": 0.28, "elastically_stable": true, "elastic_constants_GPa": {"C11": 282, "C12": 114, "C44": 93.1}, "density_g_per_cm3": 6.01, "hydrostatic_bulk_modulus_GPa": 170, "bulk_modulus_bounds_GPa": [170, 170], "shear_modulus_bounds_GPa": [89.3, 89.4], "universal_anisotropy_index": 0.01, "bulk_over_shear_modulus": 1.9, "young_moduli_along_x_y_z_GPa": [216, 216, 216], "linear_compressibilities_along_x_y_z_per_TPa": [1.96, 1.96, 1.96], "longitudinal_sound_speed_km_per_s": 6.93, "transverse_sound_speed_km_per_s": 3.86, "mean_sound_speed_km_per_s": 4.29, "debye_temperature_K": 526, "minimum_lattice_thermal_conductivity_W_per_m_K": 1.4}, "measured": ["The measured bulk modulus is 168 GPa, from a fit below 5.5 GPa, at room temperature, by x-ray diffraction under pressure, on a powder (Niu et al., 2019).", "The measured isotropic Young's modulus is 236.2 GPa, corrected for porosity, from pulse-echo speeds of sound, on a polycrystal (Wright et al., arXiv:1912.11734, 2019).", "Crystals usually soften as they warm, so a modulus that is measured at room temperature tends to lie below the true one at 0 K.", "Measured: Poisson's ratio 0.268 (pyrochlore, 298 K, ultrasonic pulse-echo).", "Measured: Poisson's ratio 0.28.", "Measured: Young's modulus 204.6 GPa (polycrystal, 98.75% dense, ultrasonic reflection).", "Measured: Young's modulus 236.2 GPa (polycrystal, 95.5% dense, pulse-echo).", "Measured: bulk modulus 171 GPa (pyrochlore, 298 K, value for fully dense material, ultrasonic pulse-echo).", "Measured: density 6.0941 g/cm³ (pyrochlore, ceramic, theoretical density from XRD cell, X-ray lattice parameter).", "Measured: density 6 g/cm³ (pyrochlore, theoretical density from XRD lattice parameter, X-ray diffraction).", "Measured: density 5940 kg/m³, or 5.94 g/cm³.", "Measured: longitudinal speed of sound 6.371 km/s (polycrystal, 98.75% dense, ultrasonic reflection).", "Measured: mean speed of sound 4.126 km/s (polycrystal, 98.75% dense, ultrasonic reflection).", "Measured: shear modulus 94.2 GPa (pyrochlore, ceramic, 298 K, fully dense value, ultrasonic pulse-echo).", "Measured: transverse speed of sound 3.72 km/s (polycrystal, 98.75% dense, ultrasonic reflection)."], "structure": {"origin_choice": 2, "cell": {"a": 10.814}, "sites": [["La", "16c", 0, 0, 0], ["Zr", "16d", 0.5, 0.5, 0.5], ["O", "8a", 0.125, 0.125, 0.125], ["O", "48f", 0.4184, 0.125, 0.125]], "relaxed_in": "r²SCAN", "starting_structure": "a measured one from the Crystallography Open Database"}, "ground_state": {"method": "r²SCAN", "program": "dft", "energy_above_hull_meV_per_atom": 0, "magnetic_order": "none"}, "notes_on_the_results": {"notes": ["The remaining notes are on the crystal's structure and ground state.", "Learned potentials relaxed some other structures of this formula and put them higher, and DFT didn't calculate them, so one may still be lower."]}, "run_times": {"this_property": ["r²SCAN relaxation in a fixed cell for the elastic constants, 2 runs (22 atoms, 4×4×4 k-mesh): 15 s (4 steps) and 20 s (5 steps) on 16 vCPUs (AMD EPYC)."]}}